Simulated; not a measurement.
{"formula": "Zn3TeS2", "space_group": "Cc", "property": "surface energy and band edges", "of": {"face": "(0 1 0)", "termination": "ZnTeS, with Zn at 0.21 Å beneath it as cut"}, "method": {"name": "r²SCAN on a slab, with HSE06 for the band edges that are marked so", "program": "dft", "known_error": "In our tests on ten faces, ionisation energies were on average 0.4 eV off in HSE06 and 0.8 in r²SCAN, and up to 1.1 and 1.7 too low (MgO), and seven faces' affinities 0.3 and 0.4 eV off on average, and up to 0.9 and 1.2; the surface energy is untested."}, "notes": ["The cut breaks 4.5 Zn–S (2.37 Å) and 4.5 Zn–Te (2.63 Å) bonds per nm², for the two new faces together.", "The slab is bare and stoichiometric. A learned potential (PET-OMat) chose its cut and starting positions, from which r²SCAN relaxed it, with its middle held. A reconstruction may have been missed.", "The values leave out spin–orbit coupling.", "The remaining notes are on the crystal's structure and ground state.", "The gap in r²SCAN is typically 20 to 30% too narrow, by our tests."], "values": {"surface_energy_J_per_m2": 0.37, "ionisation_energy_eV": 5.79, "electron_affinity_eV": 3.74, "ionisation_energy_hse06_eV": 6.13, "electron_affinity_hse06_eV": 3.55, "gap_at_face_eV": 2.05, "tensile_surface_stress_averaged_over_directions_N_per_m": 0.4, "outer_atoms_move_out_from_slab_middle_A": {"Te": 0.28, "S": 0.03, "Zn": -0.55}}, "structure": {"cell": {"a": 6.892, "b": 11.947, "c": 6.883, "beta": 109.35}, "sites": [["Zn", "4a", 0, 0.0813, 0], ["Zn", "4a", 0.0364, 0.2355, 0.5024], ["Zn", "4a", 0.0448, 0.3992, 0.0326], ["Te", "4a", 0.4021, 0.0859, 0.1348], ["S", "4a", 0.4005, 0.2568, 0.6369], ["S", "4a", 0.4021, 0.4171, 0.1359]], "relaxed_in": "r²SCAN", "starting_structure": "a calculated one from the Alexandria database", "slab": {"atoms": 36, "thickness_A": 17.9, "surface_cell": {"a": 6.88, "b": 6.89, "gamma": 109.4}}}, "ground_state": {"method": "r²SCAN", "program": "dft", "energy_above_hull_meV_per_atom": 42, "magnetic_order": "none"}, "run_times": {"this_property": ["The learned potential PET-OMat, first guess at the structure, which DFT may not use (12 atoms): 12 s on 4 vCPUs (AMD EPYC).", "The learned potential PET-OMat, screening and relaxations of candidate slabs, 3 runs (at most 128 atoms): from 53 s (1 face) to 5.6 min (14 faces) on 16 vCPUs (AMD EPYC), summing to 7.5 min.", "r²SCAN relaxation in a fixed cell, 6 runs (cell with vacuum): from 15 s (24 atoms, 9 k-points, 4 steps) to 89 s (108 atoms, 3 k-points, 5 steps) on 16 vCPUs (AMD EPYC), summing to 4.6 min.", "r²SCAN single point, 6 runs: from 16 s (12 atoms, 45 k-points) to 46 s (36 atoms, 9 k-points, cell with vacuum) on 4 vCPUs (AMD EPYC), summing to 2.5 min.", "r²SCAN single point, 8 runs (cell with vacuum): from 27 s (72 atoms, 2 k-points) to 1.7 min (108 atoms, 6 k-points) on 16 vCPUs (AMD EPYC), summing to 8.2 min.", "r²SCAN single point with band energies, 3 runs (cell with vacuum): from 35 s (36 atoms, 9 k-points, bands at 20 k-points) to 3.9 min (108 atoms, 6 k-points, bands at 11 k-points) on 16 vCPUs (AMD EPYC), summing to 7.5 min.", "r²SCAN single point with band energies, 2 runs (12 atoms, bands at 1 k-point): 11 s (3×3×3 k-mesh) and 12 s (36 k-points) on 4 vCPUs (AMD EPYC).", "HSE06 single point, 4 runs: from 13 s (12 atoms, 36 k-points) to 4.2 min (72 atoms, 4 k-points, cell with vacuum) on 16 vCPUs (AMD EPYC), summing to 6.7 min.", "Together these used 9.4 vCPU-hours.", "These runs were for 3 cuts of its faces together."]}}